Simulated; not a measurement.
{"formula": "Zn2MoO4(TeO3)", "space_group": "P2_1", "property": "relaxed structure and ground state", "method": {"name": "rVV10", "program": "VASP 6.6.1", "in_general": "The crystal is relaxed with density functional theory in VASP, a plane-wave PAW code, using rVV10, a nonlocal van der Waals functional, with spin. DFT starts from a learned potential's guess (PET-MAD or PET-OMat) where that lies near the starting structure, and from the starting structure too where the guess goes far. A few collinear magnetic orders are tried wherever a moment survives, and the relaxation keeps the starting symmetry unless such an order lowers it. All this is at 0 K, for perfectly ordered crystals, without zero-point energy, spin–orbit coupling or a Hubbard U. VASP gives the energies, forces and stresses, and our own optimiser moves the atoms and the cell, with the stress corrected for the finite cutoff."}, "structure": {"cell": {"a": 5.223, "b": 8.518, "c": 7.319, "beta": 99.51}, "sites": [["Zn", "2a", 0.0215, 0, 0.2609], ["Zn", "2a", 0.4486, 0.1818, 0.9871], ["Mo", "2a", 0.4208, 0.6722, 0.4847], ["Te", "2a", 0.0134, 0.8934, 0.8507], ["O", "2a", 0.1864, 0.3503, 0.9551], ["O", "2a", 0.2092, 0.7012, 0.8597], ["O", "2a", 0.2226, 0.518, 0.5498], ["O", "2a", 0.2426, 0.8511, 0.4526], ["O", "2a", 0.2533, 0.9923, 0.0464], ["O", "2a", 0.2854, 0.1962, 0.3464], ["O", "2a", 0.5028, 0.1131, 0.735]], "relaxed_in": "rVV10", "starting_structure": "a measured one from the Crystallography Open Database", "before_relaxation": {"space_group": "P2_1", "cell": {"a": 5.178, "b": 8.409, "c": 7.241, "beta": 99.35}, "sites": [["Zn", "2a", 0.022, 0, 0.2605], ["Zn", "2a", 0.4488, 0.1796, 0.9894], ["Mo", "2a", 0.4222, 0.6718, 0.4842], ["Te", "2a", 0.0161, 0.8909, 0.855], ["O", "2a", 0.1885, 0.3497, 0.9567], ["O", "2a", 0.2038, 0.6986, 0.8655], ["O", "2a", 0.2233, 0.5185, 0.551], ["O", "2a", 0.2439, 0.848, 0.4499], ["O", "2a", 0.2551, 0.9883, 0.0461], ["O", "2a", 0.2916, 0.1963, 0.3427], ["O", "2a", 0.4939, 0.1125, 0.7319]]}}, "values": {"volume_Å3_per_atom": 14.6, "density_g_per_cm3": 4.82, "formation_energy_eV_per_atom": -1.687, "band_gap_eV": 3.21, "least_direct_gap_eV": 3.28, "magnetic_order": "none"}, "measured": ["Measured at 293 K: a = 5.178 Å, b = 8.409 Å, c = 7.241 Å and β = 99.35° (Nguyen et al., Inorganic Chemistry, 2011; COD 4325287). The relaxed volume is 3.2% larger. In the measured cell, the relaxed fractional coordinates put every atom within 0.06 Å of its measured place."], "notes_on_the_results": {"notes": ["Relaxed Zn₂MoO₄(TeO₃): space group P2_1, 22 atoms in the primitive cell, 14.60 Å³ per atom, 4.82 g/cm³", "Neighbours: Zn1 has 6 O at 2.04 to 2.20 Å [ZnO₆ octahedron, angles 74 to 107°]. Zn2 has 4 O (1 at 1.95, 1 at 1.97 and 2 at 2.00 Å) [ZnO₄ tetrahedron, angles 97 to 124°]. Mo has 4 O (1 at 1.78, 2 at 1.79 and 1 at 1.82 Å) [MoO₄ tetrahedron, angles 105 to 111°]. Te has 3 O at 1.93 Å [TeO₃ trigonal pyramid]. O1 and O5 have 1 Te at 1.93 Å and 2 Zn at 1.97 to 2.18 Å. O2 has 1 Te at 1.93 Å and 2 Zn at 1.95 and 2.20 Å. O3, O4, O6 and O7 have 1 Mo at 1.78 to 1.82 Å and 1 Zn at 2.00 to 2.19 Å (Mo–O–Zn 122 to 146°). The shortest Zn–Mo distance is 3.51 Å and Zn–Zn 3.59 Å.", "Formation energy: −1.687 eV per atom, from hcp Zn (space group P6_3/mmc), bcc Mo (space group Im-3m), trigonal Te (space group P3_121) and O₂ molecules.", "Magnetism: no moments survive from a start with parallel spins.", "Band gap (rVV10): 3.21 eV, indirect, from a point near k = (0, 0.33, 0) to Γ. At their nearest, the two edges' k-points lie 0.25 Å⁻¹ apart. The least direct gap is 3.28 eV, at a point near k = (0, 0.16, 0.02). Here k is in the reciprocal axes of the conventional cell."]}, "run_times": {"this_calculation": ["The learned potential PET-MAD, first guess at the structure, which DFT may not use (22 atoms): 12 s on 4 vCPUs (AMD EPYC).", "VASP, rVV10 single point, 2 runs (22 atoms): 1.8 min (20 k-points, spin-polarised, light settings) and 3.1 min (72 k-points) on 32 vCPUs (Intel Xeon).", "The learned potential PET-OMat, finite-difference Hessian to precondition DFT's relaxation (22 atoms): 9 s on 4 vCPUs (AMD EPYC).", "VASP, rVV10 relaxation (22 atoms, 20 k-points, 5 steps): 5.0 min on 32 vCPUs (AMD EPYC).", "VASP, rVV10 single point with band energies (22 atoms, 36 k-points, bands at 166 k-points): 7.1 min on 32 vCPUs (Intel Xeon).", "Together these used 9.1 vCPU-hours."]}}